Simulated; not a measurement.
{"step": "cyclo[CCCHCHCHCH]* → CCHCHCHCHC*", "face": "C54-TiSi₂(111)", "about": "Part of a network of reactions for the thermal atomic layer deposition of TiSi2 on itself. The slab was cut from the crystal at rev-vdW-DF2's lattice (a = 4.805, b = 8.267, c = 8.541 Å), and is 6.9 Å thick, with its lowest 42% of atoms held and Si outermost. In rev-vdW-DF2 it had the lowest surface energy of 26 endings of 9 low-index faces that aren't polar, each in its smallest cell, at chemical potentials midway between those of the film's equilibria with its two neighbouring solids. In rev-vdW-DF2's tests of this slab with Cl, CO and an adatom, a finer k-mesh than the energies' moved an energy of adsorption by up to 0.01 eV (1.1%), a wider cell (where the site was the same) by 0.006 eV (0.5%), and more held layers by 0.04 eV (3.5%), where the percentages are of those energies' mean size. The film is taken to be this form of the crystal, though it may grow in another, or be amorphous.", "method": "Plane-wave PAW DFT in our DFT code. rev-vdW-DF2 made the structures and vibrations, from starts that learned potentials proposed, and r²SCAN+rVV10, optB88-vdW and RPBE are single points on those structures. optB88-vdW is close kin to rev-vdW-DF2, so their agreement shows little, and RPBE has no dispersion, so it binds large fragments too weakly. A star marks what is adsorbed. Each fragment is alone in its cell on a clean face, where a film that grows is crowded and rough. Energies are electronic, with no zero-point energy unless they say so. The slab is Ti24Si48, with its lowest 30 atoms held, in a cell of 1.36 nm² by 25 Å, with a dipole correction. Its k-mesh is 2×2 shifted for structures and 3×3 for energies, which are extrapolated from a Gaussian smearing of 0.2 eV. Each energy had a search for lower electronic states. rev-vdW-DF2's also tested for a magnet, and the other methods have spin only where it found one. Wavenumbers are with the slab held still, so by the reduced mass the stretch of a bond to one of its atoms is too low, by up to about half where that atom is much the lighter. Reactants and products are each at their lowest found, and apart, from runs that aren't among those timed here. Atoms count as bonded within 1.22 times the sum of their covalent radii plus 0.1 Å, and hollows of different stacking aren't told apart.", "search": "The learned potential PET-MAD began 18 scans and 40 guesses with the bonds half made, and refined the lowest, which it also tried at 24 other places. Another learned potential climbed from 32 copies of the lowest tops. DFT tried 3 of the lowest paths, and a lower one may exist. Moves between sites and conformers are taken to be faster than the step. One calculator jumped between all these structures, which is the likely cause of any warning on its trajectory's energy.", "known_errors": ["Against 15 barriers of small molecules on Ru, Rh, Ir and NiAl, derived from measurements (three are those of functionals that match molecular beams, one of them RPBE), the mean absolute error was 0.41 eV (46% of the mean size) in rev-vdW-DF2, 0.50 (55%) in r²SCAN+rVV10, 0.35 (39%) in optB88-vdW and 0.16 (18%) in RPBE. On average rev-vdW-DF2 put the 7 from the gas 0.56 eV (77%) too low, the 5 splittings on the surface 0.29 eV (31%) too low and the 3 recombinations 0.28 eV (22%) too high. In rev-vdW-DF2, 29 differences between them of over 0.2 eV (0.87 on average) were 58% off, and 86% had the right sign. So rev-vdW-DF2 missed our pass mark (0.2 eV and 25%, with differences under 50% off and 85% right in sign). RPBE met it. Trends between faces are barely tested. No measured case had a halogen, a precursor or a large ligand, or was on Mo or a silicide.", "A random 162 steps were searched again on PET-MAD alone, about three times as hard and from another seed. In rev-vdW-DF2 its top was over 0.1 eV lower (about 14% of a typical barrier) in 24, and that much higher in 11. Only 10 of the lower ones were converged saddles that lead to the products, and those were at most 0.5 eV lower.", "As a test of the program alone, VASP made r²SCAN+rVV10 single points on the same structures for 1099 steps of smaller fragments without spin. Its barriers differed from our DFT code's by a mean 0.004 eV (0.6% of their mean size), and by at most 0.03."], "outcome": "The top is a saddle that was converged on DFT's forces, with a negative curvature along its mode. DFT relaxations from its two sides gave the structures before and after it. Those could stop at 0.05 eV/Å, so either may be a shelf and no true minimum.", "top_above_the_reactants_eV": {"rev-vdW-DF2": 2.06, "r²SCAN+rVV10": 2.26, "optB88-vdW": 2.16, "RPBE": 2.38, "range": "0.32 eV, 14% of their mean size (0.20 eV without RPBE)"}, "reaction_energy_eV": {"rev-vdW-DF2": 0.92, "r²SCAN+rVV10": 0.99, "optB88-vdW": 0.99, "RPBE": 1.25, "range": "0.33 eV, 32% of their mean size (0.07 eV without RPBE)", "signs": "agree"}, "rates": {"about": "By transition-state theory, at kT/h over the highest in free energy of the top and the two sides, with no tunnelling, diffusion or count of equivalent paths. Where two fragments meet, a constant is per site, and is to be multiplied by both coverages. The adsorbate's atoms vibrate harmonically on a rigid slab, with imaginary modes and those under 50 cm⁻¹ raised to that, which understates the entropy of what is loosely bound.", "°C": [200, 300, 400], "forward": {"rev-vdW-DF2_zero_point_change_to_the_top_eV": -0.12, "rev-vdW-DF2_prefactor_over_the_top_at_300_°C_per_s": "3.2e+12", "log10_rate_constant_per_s": {"rev-vdW-DF2": [-8.2, -4.6, -2.0], "r²SCAN+rVV10": [-10.3, -6.3, -3.4], "optB88-vdW": [-9.4, -5.5, -2.8], "RPBE": [-11.6, -7.3, -4.3], "range": [3.4, 2.7, 2.3], "range_without_RPBE": [2.1, 1.7, 1.4]}}, "backward": {"rev-vdW-DF2_zero_point_change_to_the_top_eV": -0.05, "rev-vdW-DF2_prefactor_over_the_top_at_300_°C_per_s": "1.3e+13", "log10_rate_constant_per_s": {"rev-vdW-DF2": [1.5, 3.6, 5.0], "r²SCAN+rVV10": [0.1, 2.5, 4.1], "optB88-vdW": [1.1, 3.2, 4.7], "RPBE": [1.7, 3.7, 5.1], "range": [1.6, 1.2, 1.0], "range_without_RPBE": [1.4, 1.1, 0.9]}}}, "in_rev-vdW-DF2": {"apart": {"cyclo[CCCHCHCHCH]*": "C to 1 Si and 1 Ti (×2)", "CCHCHCHCHC*": "C to 2 Si and 1 Ti; C to 1 Si; C to 2 Si and 2 Ti"}, "along_the_path": {"before": {"eV_against_the_top_on_the_structures_mesh": -0.03, "parting_C1–C2_Å": 1.63, "bonded": "C to 2 Si and 1 Ti; C to 2 Si and 2 Ti; C to 1 Si"}, "top": {"eV_against_the_top_on_the_structures_mesh": 0.0, "parting_C1–C2_Å": 1.85, "bonded": "C to 2 Si and 1 Ti; C to 2 Si and 2 Ti; C to 1 Si"}, "after": {"eV_against_the_top_on_the_structures_mesh": -1.14, "parting_C1–C2_Å": 2.77, "bonded": "C to 2 Si and 1 Ti; C to 2 Si and 2 Ti; C to 1 Si"}}, "at_the_top": {"bonds_to_the_slab_Å": {"C1–Si(s)": [1.98, 1.99], "C1–Ti(s)": [2.19], "C2–Si(s)": [1.96, 2.03], "C2–Ti(s)": [2.23, 2.33], "C3–Si(s)": [2.05]}, "own_bonds_Å": {"C1–C2": 1.85, "C2–C3": 1.52, "C3–C5": 1.43, "C5–C7": 1.38, "C1–C9": 1.44, "C7–C9": 1.41}, "bader_charge_e": -2.65, "bader_charges_e": {"C1": -1.15, "C2": -1.24, "C3": -0.35, "C5": -0.01, "C7": -0.01, "C9": -0.05}, "work_function_eV": {"clean": 4.68, "with_it": 4.24}, "d_band_centre_of_the_bonded_atoms_when_clean_eV": 1.08, "largest_move_of_a_slab_atom_Å": 1.03, "wavenumbers_cm-1": "243i 89 131 215 259 308 332 443 499 543 557 623 712 817 859 877 918 932 1011 1065 1148 1168 1287 1342 1444 1495 3006 3051 3071 3100", "structure_Å": "C1 0.00 0.00 0.63; C2 1.49 -1.01 0.22; C3 2.16 -0.86 1.59; H4 3.24 -1.06 1.59; C5 1.44 -1.17 2.78; H6 2.02 -1.43 3.67; C7 0.06 -1.18 2.82; H8 -0.47 -1.52 3.70; C9 -0.65 -0.62 1.74; H10 -1.73 -0.48 1.84; Ti(s) -0.32 -1.41 -1.01; Si(s) -1.17 0.95 -0.67; Si(s) 1.78 0.90 0.60; Ti(s) 2.72 -0.58 -1.71; Si(s) 1.70 -2.83 -0.64"}}, "notes_on_the_results": {"doubts": ["The top moves an atom of the slab by 1.03 Å, so it doesn't simply lie on the face as that was cut."]}, "run_times": ["a search for a fragment's poses with the learned potential PET-MAD (82 atoms): 1,022 s on 16 vCPUs (AMD EPYC).", "a search for a step's saddles with the learned potential PET-MAD (82 atoms): 624 s on 16 vCPUs (AMD EPYC).", "rev-vdW-DF2 search for a saddle and its ends in our DFT code, with the learned potential PET-MAD choosing the steps, 2 runs (82 atoms): 389 to 393 s each on 16 vCPUs (AMD EPYC).", "rev-vdW-DF2 relaxation of a slab in our DFT code (72 atoms): 25 s on 16 vCPUs (AMD EPYC).", "rev-vdW-DF2 single point on a slab in our DFT code, with a search for lower electronic states, 3 runs (72 to 82 atoms): 14 to 272 s each on 16 vCPUs (AMD EPYC).", "r²SCAN+rVV10 single point on a slab in our DFT code, with a search for lower electronic states, 2 runs (72 to 82 atoms): 85 to 105 s each on 16 vCPUs (AMD EPYC).", "optB88-vdW single point on a slab in our DFT code, with a search for lower electronic states, 2 runs (72 to 82 atoms): 27 to 38 s each on 16 vCPUs (AMD EPYC).", "RPBE single point on a slab in our DFT code, with a search for lower electronic states, 2 runs (72 to 82 atoms): 19 to 28 s each on 16 vCPUs (AMD EPYC).", "searches for saddles and their ends with a learned potential, and not DFT (82 atoms): 34 s on one shared H100.", "rev-vdW-DF2 force constants of an adsorbate by finite differences in our DFT code, 2 runs (82 atoms): 329 to 346 s each on 16 vCPUs (AMD EPYC)."]}